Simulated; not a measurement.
{"formula": "CrNiPt3", "space_group": "Cmcm", "property": "altermagnetism and spin splitting", "method": {"name": "r²SCAN", "program": "dft", "known_error": "Its classing of a given order agreed with a second analysis for all 137 antiferromagnets in our tests, so it is as sure as the calculated order and structure."}, "notes": ["In the calculated order, spins are parallel out to 2.72 Å, and opposed in all of the Cr–Ni pairs at 3.71 Å and in none of the Cr–Cr pairs at 3.85 Å. The real crystal's pattern can be another.", "The values leave out spin–orbit coupling.", "The remaining notes are on the crystal's structure and ground state.", "r²SCAN puts the magnetic metals Cr, Fe and Co too low in energy beside many of their compounds, so one that has been made can seem unstable, most of all where that element is among its competing phases.", "r²SCAN can give a metal moments that are too large, or that the real one lacks, and can choose the wrong order."], "values": {"is_altermagnet": false, "largest_spin_moment_within_a_sphere_μB": 2.83}, "structure": {"cell": {"a": 3.858, "b": 18.879, "c": 3.844}, "sites": [["Cr", "4c", 0, 0.1521, 0.25], ["Ni", "4c", 0, 0.3486, 0.25], ["Pt", "4c", 0, 0.5553, 0.25], ["Pt", "4c", 0, 0.7501, 0.25], ["Pt", "4c", 0, 0.9429, 0.25]], "relaxed_in": "r²SCAN", "starting_structure": "a calculated one from the Alexandria database"}, "ground_state": {"method": "r²SCAN", "program": "dft", "energy_above_hull_meV_per_atom": 26, "magnetic_order": "antiferromagnetic"}, "notes_on_the_results": {"notes": ["It isn't an altermagnet, since a translation takes one spin's atoms to the other's, which makes the two spins' bands the same at every k-point. None of the orders that were searched is one."]}}